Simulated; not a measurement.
{"step": "SiN* → N* + Si*", "face": "Ru(10-15)", "about": "Part of a survey of atoms and small clusters of C, B, Si and P, some with N or O, which a precursor or co-reactant might leave in the thermal atomic layer deposition of Ru on itself. The slab was cut from the crystal at rev-vdW-DF2's lattice (a = 2.711, c = 4.276 Å), and is 7.2 Å thick, with its lowest 50% of atoms held. It has narrow (0001) terraces, between steps of both close-packed sorts. In rev-vdW-DF2's tests of this slab with Cl, CO and an adatom, a finer k-mesh than the energies' moved an energy of adsorption by up to 0.01 eV (0.6%), a wider cell (where the site was the same) by 0.01 eV (0.6%), and more held layers by 0.13 eV (7.0%), where the percentages are of those energies' mean size.", "method": "Plane-wave PAW DFT in our DFT code. rev-vdW-DF2 made the structures and vibrations, from starts that learned potentials proposed, and r²SCAN+rVV10, optB88-vdW and RPBE are single points on those structures. optB88-vdW is close kin to rev-vdW-DF2, so their agreement shows little, and RPBE has no dispersion, so it binds large fragments too weakly. A star marks what is adsorbed. Each fragment is alone in its cell on a clean face, where a film that grows is crowded and rough. Energies are electronic, with no zero-point energy unless they say so. The slab is Ru80, with its lowest 40 atoms held, in a cell of 1.35 nm² by 22.5 Å, with a dipole correction. Its k-mesh is 2×2 shifted for structures and 3×3 for energies, which are extrapolated from a Gaussian smearing of 0.2 eV. Each energy had a search for lower electronic states. rev-vdW-DF2's also tested for a magnet, and the other methods have spin only where it found one. Wavenumbers are with the slab held still, so by the reduced mass the stretch of a bond to one of its atoms is too low, by up to about half where that atom is much the lighter. Reactants and products are each at their lowest found, and apart, from runs that aren't among those timed here. Atoms count as bonded within 1.22 times the sum of their covalent radii plus 0.1 Å, and hollows of different stacking aren't told apart.", "search": "The learned potential PET-MAD began 18 scans and 40 guesses with the bonds half made, and refined the lowest, which it also tried at 24 other places. Another learned potential climbed from 32 copies of the lowest tops. DFT tried 1 of the lowest paths, and a lower one may exist. Moves between sites and conformers are taken to be faster than the step. One calculator jumped between all these structures, which is the likely cause of any warning on its trajectory's energy.", "known_errors": ["Against 15 barriers of small molecules on Ru, Rh, Ir and NiAl, derived from measurements (three are those of functionals that match molecular beams, one of them RPBE), the mean absolute error was 0.41 eV (46% of the mean size) in rev-vdW-DF2, 0.50 (55%) in r²SCAN+rVV10, 0.35 (39%) in optB88-vdW and 0.16 (18%) in RPBE. On average rev-vdW-DF2 put the 7 from the gas 0.56 eV (77%) too low, the 5 splittings on the surface 0.29 eV (31%) too low and the 3 recombinations 0.28 eV (22%) too high. In rev-vdW-DF2, 29 differences between them of over 0.2 eV (0.87 on average) were 58% off, and 86% had the right sign. So rev-vdW-DF2 missed our pass mark (0.2 eV and 25%, with differences under 50% off and 85% right in sign). RPBE met it. Trends between faces are barely tested. No measured case had a halogen, a precursor or a large ligand, or was on Mo or a silicide.", "No measured case had B, Si, P, a bare cluster or a C–C scission, and the error in an energy of formation grows with each atom.", "A random 162 steps were searched again on PET-MAD alone, about three times as hard and from another seed. In rev-vdW-DF2 its top was over 0.1 eV lower (about 14% of a typical barrier) in 24, and that much higher in 11. Only 10 of the lower ones were converged saddles that lead to the products, and those were at most 0.5 eV lower.", "As a test of the program alone, VASP made r²SCAN+rVV10 single points on the same structures for 1099 steps of smaller fragments without spin. Its barriers differed from our DFT code's by a mean 0.004 eV (0.6% of their mean size), and by at most 0.03."], "outcome": "The top is a saddle that was converged on DFT's forces, with a negative curvature along its mode. DFT relaxations from its two sides gave the structures before and after it. Those could stop at 0.05 eV/Å, so either may be a shelf and no true minimum.", "top_above_the_reactants_eV": {"rev-vdW-DF2": 0.77, "r²SCAN+rVV10": 0.88, "optB88-vdW": 0.77, "RPBE": 0.76, "range": "0.12 eV, 15% of their mean size (0.11 eV without RPBE)"}, "reaction_energy_eV": {"rev-vdW-DF2": -0.68, "r²SCAN+rVV10": -0.74, "optB88-vdW": -0.65, "RPBE": -0.65, "range": "0.09 eV, 13% of their mean size (0.09 eV without RPBE)", "signs": "agree"}, "rates": {"about": "By transition-state theory, at kT/h over the highest in free energy of the top and the two sides, with no tunnelling, diffusion or count of equivalent paths. Where two fragments meet, a constant is per site, and is to be multiplied by both coverages. The adsorbate's atoms vibrate harmonically on a rigid slab, with imaginary modes and those under 50 cm⁻¹ raised to that, which understates the entropy of what is loosely bound.", "°C": [200, 300, 400], "forward": {"rev-vdW-DF2_zero_point_change_to_the_top_eV": -0.03, "rev-vdW-DF2_prefactor_over_the_top_at_300_°C_per_s": "6.9e+12", "log10_rate_constant_per_s": {"rev-vdW-DF2": [4.9, 6.3, 7.3], "r²SCAN+rVV10": [3.7, 5.3, 6.5], "optB88-vdW": [4.9, 6.3, 7.3], "RPBE": [5.0, 6.4, 7.4], "range": [1.3, 1.1, 0.9], "range_without_RPBE": [1.2, 1.0, 0.8]}}, "backward": {"rev-vdW-DF2_zero_point_change_to_the_top_eV": -0.03, "rev-vdW-DF2_prefactor_over_the_top_at_300_°C_per_s": "9.4e+12", "log10_rate_constant_per_s": {"rev-vdW-DF2": [-2.2, 0.5, 2.3], "r²SCAN+rVV10": [-4.0, -1.0, 1.1], "optB88-vdW": [-1.8, 0.8, 2.6], "RPBE": [-1.8, 0.8, 2.6], "range": [2.2, 1.8, 1.5], "range_without_RPBE": [2.2, 1.8, 1.5]}}}, "in_rev-vdW-DF2": {"apart": {"SiN*": "N to 2 Ru; Si to 5 Ru", "N*": "N to 3 Ru", "Si*": "Si to 5 Ru"}, "along_the_path": {"before": {"eV_against_the_top_on_the_structures_mesh": -0.74, "parting_N1–Si2_Å": 1.74, "bonded": "N to 2 Ru; Si to 5 Ru"}, "top": {"eV_against_the_top_on_the_structures_mesh": 0.0, "parting_N1–Si2_Å": 2.58, "bonded": "N to 2 Ru; Si to 5 Ru"}, "after": {"eV_against_the_top_on_the_structures_mesh": -1.27, "parting_N1–Si2_Å": 3.29, "bonded": "N to 3 Ru; Si to 5 Ru"}}, "at_the_top": {"bonds_to_the_slab_Å": {"N1–Ru(s)": [1.83, 1.83], "Si2–Ru(s)": [2.4, 2.4, 2.43, 2.81, 2.81]}, "bader_charge_e": -0.35, "bader_charges_e": {"N1": -0.81, "Si2": 0.46}, "work_function_eV": {"clean": 4.87, "with_it": 5.01}, "d_band_centre_of_the_bonded_atoms_when_clean_eV": -1.45, "largest_move_of_a_slab_atom_Å": 0.19, "wavenumbers_cm-1": "164i 191 197 292 527 561", "structure_Å": "N1 0.00 0.00 1.07; Si2 -2.48 -0.27 0.41; Ru(s) -0.30 1.46 0.00; Ru(s) 0.01 -1.49 0.00; Ru(s) -2.50 1.16 -1.52; Ru(s) -2.20 -1.67 -1.52; Ru(s) -4.65 -0.50 -0.67"}}, "run_times": ["a search for a fragment's poses with the learned potential PET-MAD (82 atoms): 111 s on 16 vCPUs (AMD EPYC).", "a search for a step's saddles with the learned potential PET-MAD (82 atoms): 722 s on 16 vCPUs (AMD EPYC).", "rev-vdW-DF2 search for a saddle and its ends in our DFT code, with the learned potential PET-MAD choosing the steps (82 atoms): 581 s on 16 vCPUs (AMD EPYC).", "rev-vdW-DF2 relaxation of a slab in our DFT code (80 atoms): 45 s on 16 vCPUs (AMD EPYC).", "rev-vdW-DF2 single point on a slab in our DFT code, with a search for lower electronic states, 3 runs (80 to 82 atoms): 29 to 407 s each on 16 vCPUs (AMD EPYC).", "r²SCAN+rVV10 single point on a slab in our DFT code, with a search for lower electronic states, 2 runs (80 to 82 atoms): 156 to 210 s each on 16 vCPUs (AMD EPYC).", "optB88-vdW single point on a slab in our DFT code, with a search for lower electronic states, 2 runs (80 to 82 atoms): 52 to 54 s each on 16 vCPUs (AMD EPYC).", "RPBE single point on a slab in our DFT code, with a search for lower electronic states, 2 runs (80 to 82 atoms): 37 to 138 s each on 16 vCPUs (AMD EPYC, Intel Xeon).", "searches for saddles and their ends with a learned potential, and not DFT (82 atoms): 21 s on one shared H100.", "rev-vdW-DF2 force constants of an adsorbate by finite differences in our DFT code (82 atoms): 228 s on 16 vCPUs (AMD EPYC)."]}